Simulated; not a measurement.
{"formula": "KCaBe2(BO3)2F", "space_group": "P-31c", "property": "large polarons", "method": {"name": "r²SCAN, by Fröhlich's model and Feynman's solution of it, from the band masses, the Born charges and the vibrations at Γ", "program": "dft", "known_error": "In our tests on six simple semiconductors and halides, the electrons' coupling lay within 20% of the value that follows from measurements in five (listed by Devreese, arXiv:cond-mat/0004497) and was half of it in CuCl (whose measured phonon we took from memory), and holes, edges of d or f bands and compounds of Pb, Bi or Po weren't tested."}, "notes": ["Masses are in electron masses, at the polar phonons' energy from each band edge, and α is the Fröhlich coupling. The model leaves out short-range forces, which can trap a carrier whatever its α.", "The remaining notes are on the crystal's structure and ground state.", "The gap in r²SCAN is typically 20 to 30% too narrow, by our tests."], "caution": "Some of these results are doubtful; see the notes after them.", "structure": {"cell": {"a": 4.709, "c": 14.563}, "sites": [["K", "2a", 0, 0, 0.25], ["Ca", "2b", 0, 0, 0], ["Be", "4f", "1/3", "2/3", 0.1332], ["B", "4f", "1/3", "2/3", 0.6055], ["O", "12i", 0.0223, 0.3984, 0.6044], ["F", "2c", "1/3", "2/3", 0.25]], "relaxed_in": "r²SCAN", "starting_structure": "a measured one from the Crystallography Open Database"}, "values": {"electron_frohlich_coupling": 2.75, "electron_polaron_binding_meV": 204, "electron_polaron_mass_m_e": 1.0, "hole_frohlich_coupling": 8.05, "hole_polaron_binding_meV": null, "hole_polaron_mass_m_e": null, "mean_longitudinal_polar_phonon_meV": 71}, "ground_state": {"method": "r²SCAN", "program": "dft", "energy_above_hull_meV_per_atom": 0, "magnetic_order": "none"}, "notes_on_the_results": {"notes": ["ε∞ is 2.57 and ε₀ is 6.83, and 1/ε∞ − 1/ε₀, as a mean over directions, is 0.243. The longitudinal polar modes that screen most lie between 30 and 172 meV. One mean stands for them only roughly.", "Electrons, at Γ: the conductivity mass is 0.58, and α uses ⟨√m⟩² = 0.59. Summed over the polar modes, α is 2.75, and with a mean phonon of 72 meV the length √(ħ/2mω) is 9.5 Å. The polaron is bound by 204 meV, and its mass is 1.0.", "Holes, at M: the conductivity mass is 3.3, and α uses ⟨√m⟩² = 4.8, over 2 bands. Summed over the polar modes, α is 8.05, and with a mean phonon of 70 meV the length √(ħ/2mω) is 3.3 Å. The polaron is bound by 687 meV, and its mass is 650. With the band's anisotropy, the coupling is taken to add to the polaron's mass as α = 11.18 would in a round band. The bands' mixing, which is left out, would make the polaron heavier. By direction and band, the masses run from about 1.4 to 85 or more, so one mass stands for them only roughly. The polaron's binding and mass count as no value, since so strongly coupled a carrier may well trap itself and hop, which a large polaron's model doesn't describe."]}, "run_times": {"this_property": ["r²SCAN DFPT Γ-point phonons, permittivity and Born charges with their ground state (26 atoms, 48 k-points, further k-points of its own for the field's response): 40 s on 16 vCPUs (AMD EPYC).", "r²SCAN single point with band energies, 2 runs (26 atoms, 48 k-points): 9 s (bands at 56 k-points) and 12 s (bands at 98 k-points) on 16 vCPUs (Intel Xeon).", "Together these used 16 vCPU-minutes."]}}